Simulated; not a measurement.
{"formula": "C7H4FeN2O6", "space_group": "Pna2_1", "property": "magnetic ground state among collinear orders", "method": {"name": "r²SCAN+rVV10", "program": "dft", "known_error": "On insulators without a U in our tests, it told rightly whether a magnet has a net moment or is an antiferromagnet in 124 of 135, missed measured ordered moments by 0.4 μB on average, and gave an order to 9 of 22 that really have none. Its competing phases and elements may have used any of our builds. Put on one zero, their energies agreed within 0.13 meV per atom in nine of ten, but about one magnetic run in fifty ended in another state."}, "notes": ["The moments are spins alone, and a site's is that within a sphere whose radius is about 0.4 of its atom's shortest bond.", "A label such as O1 counts that element's sites, in the structure's order.", "Without a U, the gap in r²SCAN+rVV10 of a compound with moments on an open d shell can be several times too narrow."], "caution": "Some of these results are doubtful; see the notes after them.", "structure": {"cell": {"a": 8.958, "b": 8.493, "c": 11.486}, "sites": [["Fe", "4a", 0.109, 0.0718, 0.0016], ["C", "4a", 0.014, 0.6487, 0.2017], ["C", "4a", 0.0067, 0.8017, 0.1622], ["C", "4a", 0.106, 0.5435, 0.142], ["C", "4a", 0.1307, 0.7392, 0.5656], ["C", "4a", 0.1792, 0.8086, 0.4473], ["C", "4a", 0.1679, 0.7364, 0.015], ["C", "4a", 0.2514, 0.2945, 0.4119], ["O", "4a", -0.0199, 0.1963, 0.1136], ["O", "4a", 0.0923, 0.9092, 0.4029], ["O", "4a", 0.1638, 0.2032, 0.3519], ["O", "4a", 0.204, 0.6259, 0.6044], ["O", "4a", 0.2007, 0.2602, 0.9055], ["O", "4a", 0.267, 0.4347, 0.3839], ["N", "4a", 0.0845, 0.8485, 0.0678], ["N", "4a", 0.1822, 0.5875, 0.0479], ["H", "4a", 0.0605, 0.1095, 0.7051], ["H", "4a", 0.0501, 0.3871, 0.7769], ["H", "4a", 0.117, 0.4222, 0.1701], ["H", "4a", 0.1596, 0.0921, 0.3795]], "relaxed_in": "r²SCAN+rVV10", "starting_structure": "a measured one from the Crystallography Open Database"}, "values": {"magnetic_order": "antiferromagnetic", "kind_of_order_is_decided_in_this_method": true, "net_moment_μB_per_formula_unit": 0.0, "site_moments_μB": {"Fe": [3.56, -3.56], "O1": [0.04, -0.04], "O2": [0.03, -0.03], "O5": [0.03, -0.03], "O6": [0.03, -0.03]}, "list_of_orders": [{"order": "the ground state's order (spins opposed in all of the Fe–Fe pairs at 5.41 Å, all at 6.19 Å and all at 7.07 Å)", "energy_meV_per_magnetic_atom": -13.4}, {"order": "spins opposed in all of the Fe–Fe pairs at 5.41 Å, half at 6.19 Å and all at 7.07 Å", "energy_meV_per_magnetic_atom": -13.4}, {"order": "spins opposed in all of the Fe–Fe pairs at 5.41 Å, none at 6.19 Å and all at 7.07 Å", "energy_meV_per_magnetic_atom": -13.3}, {"order": "spins opposed in all of the Fe–Fe pairs at 5.41 Å, half at 6.19 Å and none at 7.07 Å", "energy_meV_per_magnetic_atom": -13.1}, {"order": "parallel spins", "energy_meV_per_magnetic_atom": 0}]}, "ground_state": {"method": "r²SCAN+rVV10", "program": "dft", "energy_above_hull_meV_per_atom": 198}, "notes_on_the_results": {"notes": ["By their coarse meshes of k-points, the list's energies can be several meV off.", "Its volume ends 7% smaller and its cell's b ends 7% shorter than in the measured structure from which it began. The calculation leaves out thermal and zero-point expansion.", "Spins are opposed in all of the Fe–Fe pairs at 5.41 Å and in all at 6.19 Å. The spins form alternating (011) layers, 2.4 to 4.4 Å apart.", "This is the lowest state found from 17 collinear starts. The list's distances and energies, per Fe, are from rougher runs with fewer k-points, on the structure relaxed from parallel spins. With the two compared states relaxed and with the full k-points, this state lies 13.4 meV per Fe below parallel spins. The list leaves out further states, from −6.7 up."]}}